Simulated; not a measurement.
{"formula": "BeZnSi2P4", "space_group": "I-4", "property": "electric field gradients and quadrupole couplings", "method": {"name": "r²SCAN", "program": "dft", "known_error": "In our tests on 74 crystals, 83 quadrupole couplings of various elements lay typically 10% from the measured ones, and within 25% four times in five, though small ones can be far off."}, "notes": ["The gradients are for atoms at rest. Vzz is the tensor's principal value of largest size. A coupling is the size of eQVzz/h, for the isotope's tabulated quadrupole moment Q (Stone, IAEA, INDC(NDS)-0833, 2021). A site's number counts its element's sites in the structure's order.", "The remaining notes are on the crystal's structure and ground state.", "The gap in r²SCAN is typically 20 to 30% too narrow, by our tests."], "caution": "Some of these results are doubtful; see the notes after them.", "structure": {"cell": {"a": 5.242, "c": 10.355}, "sites": [["Be", "2a", 0, 0, 0], ["Zn", "2c", 0, 0.5, 0.25], ["Si", "2b", 0, 0, 0.5], ["Si", "2d", 0, 0.5, 0.75], ["P", "8g", 0.2372, 0.2518, 0.8803]], "relaxed_in": "r²SCAN", "starting_structure": "a calculated one from the Open Quantum Materials Database"}, "values": {"sites": {"Be": {"Vzz_1e21_V_per_m2": 0.062, "asymmetry": 0.0, "isotope": "9Be", "quadrupole_coupling_size_MHz": 0.08, "highest_NQR_line_MHz": 0.04}, "Zn": {"Vzz_1e21_V_per_m2": 0.124, "asymmetry": 0.0, "Vzz_axis": "along c", "isotope": "67Zn", "quadrupole_coupling_size_MHz": 0.365, "highest_NQR_line_MHz": 0.109}, "Si1": {"Vzz_1e21_V_per_m2": 0.54, "asymmetry": 0.0}, "Si2": {"Vzz_1e21_V_per_m2": -0.48, "asymmetry": 0.0}, "P": {"Vzz_1e21_V_per_m2": -5.88, "asymmetry": 0.89}}}, "ground_state": {"method": "r²SCAN", "program": "dft", "energy_above_hull_meV_per_atom": 10, "magnetic_order": "none"}, "notes_on_the_results": {"notes": ["Where the asymmetry is near 1, Vzz's sign and axis say little."]}, "run_times": {"this_property": ["r²SCAN single point with electric field gradients (8 atoms, 245 k-points): 4 s on 4 vCPUs (AMD EPYC)."]}}